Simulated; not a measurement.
{"formula": "Y4Rh3Ga", "space_group": "Pmm2", "property": "Bader charges", "method": {"name": "r²SCAN, with Bader's analysis of the density", "program": "our DFT code", "known_error": "In our tests on over 100 crystals, our DFT code's and VASP's mean charges of an element differed by 0.01 e in the median, and by about 0.3 e at most, in perchlorates, where our DFT code's match a calculation with all the electrons."}, "notes": ["Sites are numbered by element in the order of the structure's list, and are given only where an element's atoms differ by 0.05 e or more.", "A Bader charge is not an oxidation state: in a salt it's usually smaller, and in an alloy it also counts how the atoms share the space.", "Our own script averages the atoms' charges, and gives any maximum of the density on a bond between two like atoms of a non-metal or metalloid to those atoms.", "Electrons between the atoms, as in an electride, count as an atom's unless the density has a maximum there."], "values": {"mean_charges_e": {"Y": 1.59, "Rh": -1.75, "Ga": -1.09}, "charges_of_unlike_sites_e": {"Rh1": -1.74, "Rh2": -1.71, "Rh3": -1.8}, "mean_basin_volumes_Å3": {"Y": 16.3, "Rh": 28.0, "Ga": 25.0}}, "structure": {"cell": {"a": 3.816, "b": 4.302, "c": 10.613}, "sites": [["Y", "1a", 0, 0, 0], ["Y", "1b", 0, 0.5, 0.2966], ["Y", "1c", 0.5, 0, 0.5078], ["Y", "1d", 0.5, 0.5, 0.7772], ["Rh", "1a", 0, 0, 0.7328], ["Rh", "1b", 0, 0.5, 0.56], ["Rh", "1c", 0.5, 0, 0.2145], ["Ga", "1d", 0.5, 0.5, 0.078]], "relaxed_in": "r²SCAN", "starting_structure": "a calculated one from the Alexandria database"}, "ground_state": {"method": "r²SCAN", "program": "our DFT code", "energy_above_hull_meV_per_atom": 48, "magnetic_order": "none"}, "run_times": {"this_property": ["Our DFT code, r²SCAN single point with Bader charges (8 atoms, 528 k-points): 45 s on 4 vCPUs (AMD EPYC)."]}}